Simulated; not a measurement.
{"formula": "Mg2InSbO6", "space_group": "R3", "property": "Seebeck coefficient against doping and temperature", "of": {"carriers": "electrons"}, "method": {"name": "Boltzmann equation at a constant relaxation time, on HSE06's bands with spin–orbit coupling, as our own script fitted them to its levels and r²SCAN's", "program": "The DFT code and BoltzTraP2 26.3.1", "known_error": "In our only tests with gaps over 1 eV in r²SCAN, on three oxides and TiCoSb, whose gaps reach 2.2 eV, it fell short of all 14 measured coefficients, typically by a third."}, "notes": ["BoltzTraP2 interpolated the bands from 180 k-points that symmetry leaves distinct, and misses further points near the edges by about 2 meV.", "Each mass is that of one parabolic band with as many electrons and the same conductivity or Seebeck coefficient.", "The values without an axis are for grains of all orientations side by side.", "While one sign of carrier conducts, the coefficient depends on how the relaxation time changes with energy, and not on its length. The second set of values has scattering in proportion to the density of states, which in doped crystals missed measurements by more, nearly always falling short, and sometimes had the wrong sign.", "The highest power factor is sought among the dopings of 10¹⁷ to 10²¹ per cm³ that give the coefficient the carriers' own sign, and leave the Fermi level within 0.5 eV of the gap.", "Doping only moves the Fermi level in the static crystal's bands, which is crude at 10²¹ per cm³. Phonon drag and polarons are left out, and whether the crystal can be so doped or so heated isn't calculated.", "The remaining notes are on the crystal's structure and ground state.", "The gap in r²SCAN is typically 20 to 30% too narrow, by our tests."], "caution": "Some of these results are doubtful; see the notes after them.", "structure": {"cell": {"a": 5.248, "c": 14.098}, "sites": [["Mg", "3a", 0, 0, 0], ["Mg", "3a", 0, 0, 0.4945], ["In", "3a", 0, 0, 0.2109], ["Sb", "3a", 0, 0, 0.7011], ["O", "9b", 0.0105, 0.7154, 0.6064], ["O", "9b", 0.0281, 0.345, 0.7673]], "relaxed_in": "r²SCAN", "starting_structure": "a calculated one, made by putting other elements into a structure from the Materials Project or the Crystallography Open Database and relaxing it with the learned potential PET-OMat"}, "values": {"net_doping_per_cm3": [1e+18, 1e+19, 1e+20, 1e+21], "seebeck_coefficient_microvolt_per_K": {"300 K": [-351, -166, -47, null], "600 K": [-441, -248, -90, null], "900 K": [-495, -299, -126, null]}, "seebeck_coefficient_with_scattering_by_density_of_states_microvolt_per_K": {"300 K": [-302, -127, -27, null], "600 K": [-392, -202, -57, null], "900 K": [-444, -250, -85, null]}, "seebeck_coefficient_by_axis_microvolt_per_K": {"a": {"300 K": [-351, -166, -47, null], "600 K": [-441, -248, -90, null], "900 K": [-494, -299, -126, null]}, "c": {"300 K": [-351, -166, -47, null], "600 K": [-441, -248, -90, null], "900 K": [-495, -300, -127, null]}}, "conductivity_over_relaxation_time_1e18_per_ohm_m_s": {"300 K": [0.084, 0.83, 7.7, null], "600 K": [0.081, 0.81, 7.6, null], "900 K": [0.079, 0.78, 7.4, null]}, "conductivity_over_relaxation_time_by_axis_1e18_per_ohm_m_s": {"a": {"300 K": [0.083, 0.82, 7.6, null], "600 K": [0.08, 0.79, 7.5, null], "900 K": [0.077, 0.77, 7.3, null]}, "c": {"300 K": [0.086, 0.85, 7.9, null], "600 K": [0.084, 0.83, 7.8, null], "900 K": [0.081, 0.81, 7.7, null]}}, "fermi_level_above_the_conduction_band_bottom_eV": {"300 K": [-0.04, 0.04, 0.23, null], "600 K": [-0.13, 0.0, 0.21, null], "900 K": [-0.25, -0.06, 0.2, null]}, "conductivity_mass_in_electron_masses": {"300 K": [0.34, 0.34, 0.37, null], "600 K": [0.35, 0.35, 0.37, null], "900 K": [0.36, 0.36, 0.38, null]}, "seebeck_mass_in_electron_masses": {"300 K": [0.33, 0.33, 0.34, null], "600 K": [0.33, 0.33, 0.34, null], "900 K": [0.34, 0.34, 0.34, null]}, "highest_power_factor_over_relaxation_time_1e10_W_per_m_K2_s": {"300 K": 2.4, "600 K": 6.6, "900 K": 12}, "doping_at_that_power_factor_per_cm3": {"300 K": 2e+19, "600 K": 5e+19, "900 K": 9e+19}, "seebeck_coefficient_at_that_power_factor_microvolt_per_K": {"300 K": -130, "600 K": -134, "900 K": -136}, "gap_of_these_bands_eV": 4.07}, "ground_state": {"method": "r²SCAN", "program": "dft", "energy_above_hull_meV_per_atom": 0, "magnetic_order": "none"}, "notes_on_the_results": {"notes": ["The bands are r²SCAN's, corrected by a fit to HSE06's own levels at 44 k-points. Near the edges the fit misses a point that is left out of it by about 4 meV, on average.", "The bands have a gap of 4.07 eV, against a gap of 3.08 eV in r²SCAN with spin–orbit coupling.", "Within 0.3 eV of their bottom, the conduction bands have minima at Γ (one valley).", "A null Seebeck coefficient at one doping is where the Fermi level would lie over 0.5 eV beyond the gap, which wasn't calculated."]}, "run_times": {"this_property": ["r²SCAN+SOC single point with band energies, 5 runs (10 atoms, 98 k-points): from 7 s (bands at 10 k-points) to 23 s (bands at 115 k-points) on 16 vCPUs (Intel Xeon), summing to 66 s.", "Gaussian-process model of a hybrid's correction to the bands, 3 runs: 1 to 2 s each on 4 vCPUs (AMD EPYC), summing to 5 s.", "HSE06+SOC single point with band energies, 2 runs (10 atoms, 50 k-points, light settings): 4.4 min (bands at 15 k-points) and 4.5 min (bands at 19 k-points) on 16 vCPUs (Intel Xeon).", "BoltzTraP2, band interpolation and Boltzmann transport (10 atoms, 20 bands, 180 irreducible k-points): 15 s on 4 vCPUs (AMD EPYC).", "BoltzTraP2, band interpolation and search for valleys (10 atoms, 20 bands, 180 irreducible k-points): 6 s on 4 vCPUs (AMD EPYC).", "Together these used 2.7 vCPU-hours."]}}